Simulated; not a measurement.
{"formula": "La3Ir3Zn2", "space_group": "Cmcm", "property": "relaxed structure and formation energy", "method": {"name": "r²SCAN", "program": "our DFT code", "known_error": "On alloys and other crystals with few anions or none in our tests, it missed measured formation enthalpies by 0.05 eV per atom and volumes by 1.5% on average. Its competing phases and elements may have used any of our builds. Put on one zero, their energies agreed within 0.13 meV per atom in nine of ten, but about one magnetic run in fifty ended in another state."}, "notes": ["A learned potential took the relaxation's first steps, and DFT finished it. No distortion of lower symmetry was looked for, except any that an order of spins or orbitals brings, so the crystal may be unstable against one.", "The values with spin–orbit coupling rest on a further run, with no atom moved. All the others leave it out. In our tests on six compounds, our DFT code and VASP differed by 0.01 eV per atom on average in the coupling's effect on the formation energy.", "The hull is built from a list of measured and predicted phases of these elements, in the same method. Most of those were relaxed by a learned potential and then loosely by DFT, which in a few left the potential's cell as it was.", "In our tests the cohesive energies of 22 transition metals missed by 0.4 eV per atom on average, and a compound carries its elements' errors in proportion.", "The states at the Fermi level are averaged over about 0.1 eV.", "A label such as La1 counts that element's sites, in the structure's order.", "The formation energy is relative to double hcp La, fcc Ir and hcp Zn.", "Our list of phases has no other structure of this formula, so none was compared."], "structure": {"cell": {"a": 4.12, "b": 11.947, "c": 14.332}, "sites": [["La", "4c", 0, 0.1544, 0.25], ["La", "8f", 0, 0.425, 0.1122], ["Ir", "4c", 0, 0.8265, 0.25], ["Ir", "8f", 0, 0.1019, 0.0415], ["Zn", "8f", 0, 0.2772, 0.5771]], "relaxed_in": "r²SCAN", "before_relaxation": {"source": "a calculated one from the Alexandria database", "space_group": "Cmcm", "cell": {"a": 4.169, "b": 11.942, "c": 14.386}, "sites": [["La", "4c", 0, 0.1536, 0.25], ["La", "8f", 0, 0.4253, 0.1125], ["Ir", "4c", 0, 0.8295, 0.25], ["Ir", "8f", 0, 0.1008, 0.0426], ["Zn", "8f", 0, 0.2771, 0.5781]]}}, "values": {"formation_energy_eV_per_atom": -0.646, "energy_above_hull_meV_per_atom": 66, "cohesive_energy_eV_per_atom": 5.16, "band_gap_eV": 0.0, "states_at_fermi_level_per_eV_per_atom": 0.54, "unenhanced_sommerfeld_coefficient_mJ_per_K2_per_mol_of_atoms": 1.27, "density_g_per_cm3": 10.58, "volume_Å3_per_atom": 22.05, "magnetic_order": "none", "formation_energy_with_spin_orbit_eV_per_atom": -0.623, "band_gap_with_spin_orbit_eV": 0.0, "states_at_fermi_level_with_spin_orbit_per_eV_per_atom": 0.56, "dimensions_of_bonding": 3, "is_polar": false, "nearest_neighbours_Å": {"Ir–Zn": 2.57, "La–Ir": 2.91}, "neighbours": {"La1": "4 Ir (2 at 2.91 and 2 at 3.05 Å), 4 Zn at 3.32 Å and 6 La (2 at 3.79 and 4 at 3.96 Å) [1 more Ir at 3.92 Å]", "La2": "6 Ir (2 at 3.03, 2 at 3.09 and 2 at 3.12 Å), 4 Zn (2 at 3.21, 1 at 3.24 and 1 at 3.59 Å) and 5 La at 3.68 to 3.96 Å", "Ir1": "2 Zn at 2.77 Å and 6 La (2 at 2.91 and 4 at 3.09 Å)", "Ir2": "3 Zn (2 at 2.57 and 1 at 2.70 Å), 1 Ir at 2.71 Å and 5 La (2 at 3.03, 1 at 3.05 and 2 at 3.12 Å)", "Zn": "4 Ir (2 at 2.57, 1 at 2.70 and 1 at 2.77 Å), 2 Zn at 3.09 Å and 6 La at 3.21 to 3.59 Å"}, "lowest_mixture_of_other_formulas": [{"formula": "La2Ir2Zn", "space_group": "C2/c", "share_of_atoms": 0.625, "formation_energy_eV_per_atom": -0.731, "structure_is_from": "OQMD"}, {"formula": "LaIrZn", "space_group": "Pnma", "share_of_atoms": 0.375, "formation_energy_eV_per_atom": -0.681, "structure_is_by_analogy": true}], "energy_above_that_mixture_meV_per_atom": 66}, "notes_on_the_results": {"notes": ["No lower state came from starting with parallel or opposed spins."]}, "run_times": {"relaxation_and_ground_state": ["The learned potential PET-MAD, first guess at the structure, which DFT may not use (16 atoms): 17 s on 4 vCPUs (AMD EPYC).", "Our DFT code, r²SCAN single point, 2 runs (16 atoms): 36 s (96 k-points, light settings) and 48 s (24 k-points, spin-polarised) on 4 vCPUs (Intel Xeon).", "Our DFT code, r²SCAN single point, 9 runs: from 11 s (16 atoms, 96 k-points, spin-polarised, light settings) to 95 s (32 atoms, 48 k-points, spin-polarised, light settings) on 16 vCPUs, summing to 4.3 min.", "Our DFT code, r²SCAN relaxation (16 atoms, 108 k-points, 7 steps): 18 s on 16 vCPUs (AMD EPYC).", "Our DFT code, r²SCAN single point with band energies (16 atoms, 180 k-points, bands at 130 k-points): 22 s on 16 vCPUs (AMD EPYC).", "Our DFT code, r²SCAN single point with density of states (16 atoms, 54 k-points, 432-point k-mesh for the density of states): 15 s on 16 vCPUs (AMD EPYC).", "Our DFT code, r²SCAN+SOC single point with density of states (16 atoms, 54 k-points, 432-point k-mesh for the density of states): 61 s on 16 vCPUs (AMD EPYC).", "Together these used 1.8 vCPU-hours."]}}